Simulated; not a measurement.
{"formula": "Sr5Bi2O2", "space_group": "P4/mmm", "property": "band gap under pressure", "method": {"name": "r²SCAN+rVV10, from cells of slightly less and more volume with the shape and atoms relaxed, at 0 K", "program": "our DFT code", "known_error": "In our tests of r²SCAN on nine mostly stiff crystals without moments, the gap's dE/d ln V was on average 1.0 eV from the measured one and its dE/dP 7 meV per GPa, though a soft crystal's error per GPa can be many times that."}, "notes": ["The remaining notes are on the crystal's structure and ground state.", "The ground state's two gaps alone don't show whether spin–orbit coupling has inverted the bands.", "Without spin–orbit coupling, the gap in r²SCAN+rVV10 of a compound of Pb, Bi or Po can be far wider than the real one, as it is in PbTe and Bi₂Te₃.", "With spin–orbit coupling a gap in r²SCAN+rVV10 is usually too narrow, unless the bands are inverted, so it needn't be nearer the real one than the gap without."], "caution": "Some of these results are doubtful; see the notes after them.", "structure": {"cell": {"a": 5.063, "c": 10.015}, "sites": [["Sr", "1a", 0, 0, 0], ["Sr", "4i", 0, 0.5, 0.2794], ["Bi", "1c", 0.5, 0.5, 0], ["Bi", "1d", 0.5, 0.5, 0.5], ["O", "2g", 0, 0, 0.2404]], "relaxed_in": "r²SCAN+rVV10", "starting_structure": "a calculated one from the Alexandria database"}, "values": {"gap_slope_with_pressure_meV_per_GPa": -9.0, "gap_slope_with_log_volume_eV": 0.43, "least_direct_gap_slope_with_log_volume_eV": 0.43, "hydrostatic_bulk_modulus_GPa": 47.5}, "ground_state": {"method": "r²SCAN+rVV10", "program": "our DFT code", "energy_above_hull_meV_per_atom": 61, "band_gap_eV": 0.96, "band_gap_with_spin_orbit_eV": 0.45, "magnetic_order": "none"}, "repeats": [{"of": "a calculation under pressure", "report": ["This is VASP's calculation of the response to pressure, in r²SCAN+rVV10, after the crystal was relaxed again.", "Under pressure: the stress doesn't follow the strain smoothly, so no slope is given."], "run_times": {"this_calculation": ["The learned potential PET-OMat, finite-difference Hessian to precondition DFT's relaxation, 4 runs (9 atoms): 11 to 12 s each on 4 vCPUs (AMD EPYC), summing to 45 s."]}}], "notes_on_the_results": {"notes": ["With 2% less and more volume (steps of 0.02 in ln V), and the shape and atoms relaxed, the pressure changes by +0.99 and −0.91 GPa, which is a bulk modulus of 47.5 GPa. Each 1% of volume changes a by 0.32% and c by 0.37%.", "The r²SCAN+rVV10 gap changes by −10 meV when squeezed and by +7 meV when stretched, so dE/d ln V is 0.43 eV and dE/dP is −9.0 meV per GPa.", "The gap stays direct, so the least direct gap has nearly the same slope.", "A slope of under 1 eV in the volume is within the method's error, so even its sign is unsure.", "Spin–orbit coupling more than halves the gap in r²SCAN+rVV10, so these values, which leave it out, may be far off."]}, "run_times": {"this_property": ["Our DFT code, r²SCAN+rVV10 relaxation in a fixed cell, 5 runs (9 atoms, 144 k-points): from 7 s (1 step) to 13 s (3 steps) on 16 vCPUs (AMD EPYC), summing to 50 s.", "Our DFT code, r²SCAN+rVV10 single point with band energies, 3 runs (9 atoms, 100 k-points, bands at 15 k-points): 8 to 9 s each on 4 vCPUs (AMD EPYC), summing to 26 s.", "Together these used 15 vCPU-minutes."]}}